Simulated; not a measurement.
{"formula": "Pb2ZrTiO6", "space_group": "R3m", "property": "spin–orbit splittings at the band edges", "method": {"name": "r²SCAN with spin–orbit coupling", "program": "dft", "known_error": "In our tests on 11 semiconductors with no atom heavier than tellurium, r²SCAN's split-off energies were typically 5% under the measured ones (in Carrier and Wei, arXiv:cond-mat/0403409), while its gaps are usually too narrow, and its spin splittings have had only one test against measurement (Sakano et al., arXiv:1205.3005)."}, "notes": ["The bands, and so the gap, were made self-consistent with spin–orbit coupling, with no atom moved.", "Coordinates of k are in the reciprocal axes of the conventional cell.", "The remaining notes are on the crystal's structure and ground state.", "The gap in r²SCAN is typically 20 to 30% too narrow, by our tests."], "caution": "The crystal's structure or ground state is in some doubt; see the notes after the results.", "structure": {"cell": {"a": 5.735, "c": 14.244}, "sites": [["Pb", "3a", 0, 0, 0], ["Pb", "3a", 0, 0, 0.4976], ["Zr", "3a", 0, 0, 0.7297], ["Ti", "3a", 0, 0, 0.2297], ["O", "9b", 0.1667, 0.8333, 0.2937], ["O", "9b", 0.1768, 0.8232, 0.7988]], "relaxed_in": "r²SCAN", "starting_structure": "a calculated one from the Materials Project"}, "values": {"r²SCAN_gap_without_the_coupling_eV": 3.0, "r²SCAN_gap_with_the_coupling_eV": 2.96, "valence_top_at": "near k = (0, 0.49, 0.99)", "conduction_bottom_at": "Γ", "valence_spin_splitting_meV": 11, "valence_spin_splitting_coefficient_α_eV_Å": 0.36, "conduction_spin_splitting_meV": 0, "conduction_spin_splitting_coefficient_α_eV_Å": "under 0.05"}, "ground_state": {"method": "r²SCAN", "program": "dft", "energy_above_hull_meV_per_atom": 31, "magnetic_order": "none"}, "notes_on_the_results": {"notes": ["Without the coupling, the conduction edge at Γ has three levels within 279 meV. With it, the second pair of levels there lies 27 meV higher than the first, and the third 280 meV higher. The closest fit to one threefold level has a split-off energy of 36 meV. That doesn't count as a value, since the fit misses one of the levels by 9.1 meV.", "Without the coupling, the valence edge isn't a threefold level that lies clear of the other bands, so it gets no split-off energy.", "Spins at the valence edge: the band's two branches lie 11 meV apart. The edge lies 0.015 Å⁻¹ from the zone-boundary point k = (0, 0.5, 1), where time reversal makes them meet, and 2.6 meV higher than the band there. Near that point they part by 2αk, with a linear coefficient α of 0.36 eV Å roughly along [1 3 1], 0.10 along [1 0 0], and next to nothing at right angles to both. The spins keep mostly to one axis, along [1 0 0]. Their component along it makes up 93% of their squared length, with each direction of k weighted by its splitting squared. The points that are equivalent to it, or nearly, have other axes, and over them all the share is 49%.", "Spins at the conduction edge: the band's two branches lie within 1 meV of each other. Near Γ they have no splitting that is linear in k, or one with a coefficient under 0.05 eV Å.", "The remaining notes are on the crystal's structure and ground state.", "Another structure of this formula, one from the Materials Project in space group P4mm, lies 10 meV per atom below the crystal."]}, "run_times": {"this_property": ["r²SCAN+SOC single point with band energies (10 atoms, 4×4×4 k-mesh, with a search for the band edges): 92 s on 16 vCPUs (AMD EPYC)."]}}